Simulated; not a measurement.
{"film": "amorphous InGaZnO₄ (cooled at 270 K/ps)", "defect": "one or two trapped holes", "series": "Trapped holes in amorphous InGaZnO₄ (cooled at 270 K/ps), from site to site", "method": "Plane-wave PAW DFT in our DFT code, at the one k-point (¼, ¼, ¼) and at the film's own fixed lattice. r²SCAN found the structures, with the middle of a smooth cutoff at 330 eV in the searches and then at 540 eV. HSE06, DD-PBE0 and HISS are single points at those structures, at 510 eV. DD-PBE0 has 1/ε∞ = 0.279 of exact exchange, by the film's calculated ε∞, and HISS is a double range-separated hybrid. An even number of electrons was relaxed without spin, and then tested for a lower magnetic state in r²SCAN, but not in the hybrids. \"HSE06, relaxed\" is no single point, but has each structure converged again in HSE06. At each charge DFT relaxed starting structures about the site. Where a first round of those gave a form of the wanted sort, with an even number of electrons, a learned potential proposed more. The lowest form of that sort was taken, which needn't be the lowest in the cell. Where hops were searched, it then settled, step by step, into any lower minimum that it reaches with its charge kept, either over less than 0.2 eV or, if that minimum is no hop away, by a way no higher than its lowest hop. The film wasn't annealed about it. No atom comes or goes, and charge 0 is the perfect film. At +2 two O are bonded, as a peroxide. The first starts lay within about 3.5 Å of the chosen O, and were followed wherever they relaxed to. At +1 one hole is trapped, within 4.2 Å of the chosen O, and may lie on other atoms. A single hole counts as trapped if two atoms have at least 0.45 of its spin in r²SCAN, by Hirshfeld's moments. r²SCAN tends to spread a hole, and to distort the film too little about it. It may find none where a hybrid would, and the hybrids' single points may bind one too weakly. That, or a missed form, would make the correlation energy U too low. So a hole was also relaxed in HSE06 directly, with the metals pushed back from one O near the defect, and the spin set there. It began from r²SCAN's lowest minimum, or from the form with no hole, and r²SCAN's starts may include its result. In \"HSE06, relaxed\", levels and comparisons between sites take the lower of the two forms, unless that hole went over 4.2 Å away. Where it's over 0.1 eV the lower, those comparisons leave out the other methods' values that involve this charge, as a film's means always do. They leave out those values in every method where HSE06's hole didn't stay at the defect, and r²SCAN's lies over 0.2 eV above one that spread or went elsewhere. A formation energy has the Fermi level at the same method's conduction edge and has Kumagai and Oba's correction for a charge's images. A level (q/q′) is the Fermi level at which those charges' lowest forms tie. Unless they say otherwise, levels are counted from the same method's conduction edge in the perfect cell, with its atoms at rest, so a positive one is in the band. The valence edge is that cell's highest filled level, and a level under it means that the holes would rather be in the band. Two charges' forms may lie at different places, and what is calculated from both then includes the energy of that move. The edges are from a 2×2×2 mesh through Γ. Electrons that spread over more than a quarter of the atoms are the band's, and give no value. Atoms' charges and spins, lengths and harmonic wavenumbers are r²SCAN's, the last with all but the defect's own atoms held. A free energy adds the ideal gases, those atoms' modes and an O₂'s spin states, less the chosen O's three modes for each O of the film that those atoms include or replace, and no other change in the film's vibrations or edges. To see whether the glass itself had relaxed, each of r²SCAN's forms was undone and relaxed, which can miss a gain. A form one hop away wasn't, and may include one. It's the end of a hop that was recorded, and others may end lower. In, Ga and Zn count as bonded to O, F or N within 2.65, 2.35 and 2.5 Å, and to Cl within 0.35 more. Two anions are bonded within 2.1 Å, or 2.3 with Cl. A metal's count of O leaves out an added O₂. Its bond to O is broken or made if it passes that length by 0.15 Å on both sides. Coordinates are in Å from the middle of the defect's anions, or from the O that has most of a lone hole, as are a form's distances to the chosen site and to other forms. The film's change leaves out any atom that is added or taken out, with its bonds.", "film's_making": "The film is modelled by 8 cubic, periodic and stoichiometric cells of 168 atoms, with no surface and no hydrogen of their own. A learned potential cooled each from a melt, at 270 K/ps from 1,900 to 700 K, at no pressure. r²SCAN relaxed the cells to zero pressure, though a cube keeps a shear stress of about 1 GPa, and aged them: it put a vacancy (neutral, and +2) or a proton at each O, or a hydride beside each metal atom, relaxed, undid that and relaxed again, and kept any form that was over 0.04 eV lower with no O–O or metal–metal bond. A wider search can still find lower ones. A sputtered or ALD film isn't made so, and its structure may differ.", "known_errors": "At 30 sites of ten such defects in three compositions, r²SCAN's search was repeated with up to twice the starts and other random shakes. Of their 55 forms, 51 kept their energy within 0.05 eV. The other four differed by 0.3 to 0.5 eV (20 to 35% of r²SCAN's mean gap), two each way, so a search can miss a lower form. In cells four times as large, relaxed again in r²SCAN at the lower cutoff and with no new search, 55 formation energies moved by 0.13 eV, and 39 levels by 0.12 (root mean squares; both about 9% of that gap). Those of charged added O, of two holes and of two trapped electrons moved by up to 0.5. One lone hole spread further there. At the same structures, 16 r²SCAN levels differed in VASP by 0.04 eV, and 47 formation energies by 0.08 (root mean squares; 3 and 6% of that gap). From each method's conduction edge, 27 two-electron levels of added O, and of N, F or Cl in an O's place, lay on average 0.60 eV higher in r²SCAN than in the RPA with G₀W₀'s edge, and 0.42 higher in HSE06 (20 and 14% of G₀W₀'s gap). DD-PBE0's and HISS's differed from the RPA's by 2 and 4% of it (root mean squares).", "lab_check": "No energy or level of this defect in an amorphous film was compared with a measurement, so those and their trends with composition are unchecked. We found no sound measured energy of a peroxide of In, Ga or Zn. In crystals, the enthalpies of making Li₂O₂, SrO₂ and BaO₂ from their metals' oxides and O₂ were compared with measured ones, at 298 K and with r²SCAN's harmonic modes. HSE06's were too high by 0.29 eV for each added O (a root mean square; 49% of their size), which misses our bar of 0.2 eV, DD-PBE0's by 49%, HISS's by 41% and r²SCAN's by 27%. HSE06's changes between metals were off by 17% of the measured changes, within our bar of 50%. In crystalline β-Ga₂O₃ a spin resonance is put down to a hole that traps itself on one O, though that is disputed. r²SCAN's search found none there, which is a miss. HSE06's direct relaxation was added after that, and so doesn't count, but traps one, with its level 0.14 eV (3% of the gap) over the valence edge. HSE06's gap of amorphous InGaZnO₄ is 21% under measured ones, and DD-PBE0's and HISS's are 8 to 9% over.", "cell": {"atoms": "In24 Ga24 Zn24 O96", "side_Å": 12.87, "film's_density_g/cm³": 5.75}, "site": "cell 4, site 135, an O that was chosen for having the largest share of its cell's highest filled level in r²SCAN, though its defect then led to a lower form of the cell", "that_O_in_the_perfect_film": {"its_metals_(and_how_many_O_each_has)": "Zn at 1.94 Å (3 O), Zn at 1.99 Å (4 O), Zn at 2.00 Å (4 O), In at 2.22 Å (6 O)", "Bader_charge_e": -1.27, "electron's_potential_energy_over_the_mean_at_O_eV": 0.21, "atoms_within_3.5_Å_of_it_xyz": "O 0.00 0.00 0.00; Zn -1.65 -0.68 -0.74; Zn 1.55 -0.76 -0.99; Zn -0.24 1.10 1.65; In 0.01 1.75 -1.37; O -0.40 2.75 0.47; O -1.69 0.43 -2.27; O 1.03 0.45 -2.69; O -1.91 0.29 2.38; O 1.09 -2.60 -1.27; O 2.66 1.12 1.84; O 3.29 0.06 -1.12; O -3.11 -1.57 -0.05"}, "cell's_gap_eV": {"r²SCAN": 1.48, "HSE06": 2.61, "DD-PBE0": 3.58, "HISS": 3.51, "HSE06, relaxed": 2.64}, "calculated_static_permittivity_in_the_correction": 12.3, "charges": [{"charge": "+2", "starting_structures": "47, of which 4 shared their charge with a band, or had no bond to hold it", "it_is": "a peroxide ion", "bonds": ["O–O at 1.511 Å"], "its_anions": [{"atom": "O", "its_metals_(and_how_many_O_each_has)": "Zn at 2.03 Å (4 O), Zn at 2.14 Å (4 O), In at 2.30 Å (7 O)", "Bader_charge_e": -0.73}, {"atom": "O", "its_metals_(and_how_many_O_each_has)": "In at 2.28 Å (6 O), In at 2.38 Å (6 O), In at 2.56 Å (7 O)", "Bader_charge_e": -0.72}], "from_the_chosen_site_Å": 2.99, "film's_change": {"furthest_move": "O by 3.28 Å", "move_over_0.5_Å": "4 O", "bonds_broken": "5 In–O, 2 Ga–O and 2 Zn–O", "bonds_made": "5 In–O, 1 Ga–O and 2 Zn–O"}, "atoms_within_3.5_Å_xyz": "O 0.70 0.03 0.29; O -0.70 -0.03 -0.29; In 1.21 -0.89 -1.76; Zn 1.57 1.83 0.61; Zn 1.15 -1.75 1.39; In -0.45 1.94 -1.61; In -2.71 0.93 0.18; O 1.27 -2.60 -0.36; O -1.21 2.69 0.16; O 0.10 0.47 -2.95; O 1.68 2.42 -1.24; O 0.64 1.97 2.49; O -0.54 -2.55 2.10; Zn -1.20 2.35 2.17; O -2.54 1.11 -2.01; Zn -0.43 -3.27 -1.07; O -0.43 -2.22 -2.64", "its_own_atoms'_wavenumbers_cm⁻¹": [823, 437, 318, 277, 253, 186], "formation_energy_eV": {"r²SCAN": 2.35, "HSE06": 2.57, "DD-PBE0": 3.38, "HISS": 3.26, "HSE06, relaxed": 2.63}, "of_which_the_images'_correction_in_r²SCAN_eV": 0.35}, {"charge": "+1", "starting_structures": "12, of which 9 spread the hole over many atoms", "atoms_with_at_least_0.1_of_the_hole's_spin": [{"atom": "O", "its_metals_(and_how_many_O_each_has)": "In at 2.14 Å (6 O), In at 2.29 Å (6 O), In at 2.52 Å (7 O)", "Bader_charge_e": -0.97, "spin": 0.54}, {"atom": "O", "its_metals_(and_how_many_O_each_has)": "Zn at 1.87 Å (4 O), Zn at 1.99 Å (4 O), In at 2.16 Å (7 O)", "Bader_charge_e": -1.06, "spin": 0.35, "from_the_first_Å": 2.34}], "from_the_chosen_site_Å": 3.42, "film's_change": {"furthest_move": "O by 3.42 Å", "move_over_0.5_Å": "4 O", "bonds_broken": "5 In–O, 2 Ga–O and 2 Zn–O", "bonds_made": "5 In–O, 1 Ga–O and 2 Zn–O"}, "atoms_within_3.5_Å_xyz": "O 0.00 0.00 0.00; In -1.81 0.97 0.62; In 0.57 1.99 -0.98; O 2.18 0.08 0.84; In 2.11 -0.75 -1.14; O -1.66 1.29 -1.58; In -0.83 -0.51 -2.48; O 1.10 0.62 -2.46; O -0.33 2.81 0.67; O 0.48 -2.10 -2.12; Zn 0.46 -3.15 -0.55; Zn 2.10 -1.61 1.90; O -3.21 -0.51 0.75; O 2.17 -2.58 0.18", "formation_energy_eV": {"r²SCAN": 1.31, "HSE06": 1.57, "DD-PBE0": 1.97, "HISS": 1.91, "HSE06, relaxed": 1.59}, "of_which_the_images'_correction_in_r²SCAN_eV": 0.03, "the_hole_as_it_relaxed_in_HSE06_directly,_with_that_method's_lengths_and_spins": {"atoms_with_at_least_0.1_of_the_hole's_spin": [{"atom": "O", "its_metals_(and_how_many_O_each_has)": "In at 2.14 Å (6 O), In at 2.34 Å (6 O), In at 2.57 Å (7 O)", "spin": 0.65}, {"atom": "O", "its_metals_(and_how_many_O_each_has)": "Zn at 1.87 Å (4 O), Zn at 1.99 Å (4 O), In at 2.13 Å (7 O)", "spin": 0.28, "from_the_first_Å": 2.3}], "from_the_chosen_site_Å": 3.42, "from_the_other_charges'_forms_Å": {"+2": 1.1}, "film's_change": {"furthest_move": "O by 3.38 Å", "move_over_0.5_Å": "4 O", "bonds_broken": "5 In–O, 2 Ga–O and 2 Zn–O", "bonds_made": "5 In–O, 1 Ga–O and 2 Zn–O"}, "formation_energy_eV": {"HSE06, relaxed": 1.59}}}], "between_the_charges'_forms_in_r²SCAN_Å": {"+2 and +1": 1.1}, "levels_from_the_conduction_edge_eV": {"(+2/0)": {"r²SCAN": -1.17, "HSE06": -1.28, "DD-PBE0": -1.69, "HISS": -1.63, "HSE06, relaxed": -1.32}, "(+2/+1)": {"r²SCAN": -1.04, "HSE06": -1.0, "DD-PBE0": -1.41, "HISS": -1.35, "HSE06, relaxed": -1.04}, "(+1/0)": {"r²SCAN": -1.31, "HSE06": -1.57, "DD-PBE0": -1.97, "HISS": -1.91, "HSE06, relaxed": -1.59}}, "those_levels_over_the_valence_edge_eV": {"(+2/0)": {"r²SCAN": 0.31, "HSE06": 1.32, "DD-PBE0": 1.89, "HISS": 1.88, "HSE06, relaxed": 1.33}, "(+2/+1)": {"r²SCAN": 0.45, "HSE06": 1.61, "DD-PBE0": 2.18, "HISS": 2.16, "HSE06, relaxed": 1.6}, "(+1/0)": {"r²SCAN": 0.17, "HSE06": 1.04, "DD-PBE0": 1.61, "HISS": 1.6, "HSE06, relaxed": 1.05}}, "correlation_energy_U,_the_second_electron's_level_less_the_first's_eV": {"r²SCAN": -0.27, "HSE06": -0.57, "DD-PBE0": -0.57, "HISS": -0.55, "HSE06, relaxed": -0.55}, "notes": ["Adding this defect and undoing it lowered the cell by 1.12 eV in r²SCAN, so the search began again from the lower cell, in which the chosen O may have moved, and all values are counted from that.", "At charge +2, a lower form was kept from the search before that. Its film's change may include the difference between the two cells.", "At charge +1, the film doesn't go back once the defect is undone, but in r²SCAN stays 0.25 eV over where it began."], "note_on_the_runs": "A run of rough relaxations has up to four, with the time of all and the steps of the longest.", "run_times": ["rough r²SCAN relaxations of a search, in our DFT code, 98 runs (168 atoms): 87 to 3,211 s each on 4 vCPUs (AMD EPYC, Intel Xeon).", "relaxations with a learned potential, and not DFT, 4 runs (168 atoms): 4 to 8 s each on one shared H100.", "r²SCAN relaxation and single point, in our DFT code, 8 runs (168 atoms): 152 to 722 s each on 8 vCPUs (AMD EPYC, Intel Xeon).", "single points in HSE06, DD-PBE0, HISS, with the search for lower states, in our DFT code, 4 runs (168 atoms): 41 to 140 s each on one H100.", "HSE06 relaxation and single point, in our DFT code, 6 runs (168 atoms): 25 to 111 s each on one H100.", "r²SCAN force constants by finite differences, in our DFT code, 2 runs (168 atoms): 355 to 778 s each on 8 vCPUs (Intel Xeon).", "r²SCAN relaxation and single point, in our DFT code (168 atoms): 19 s on one H200.", "rough r²SCAN relaxations of a search, in our DFT code (168 atoms): 53 s on 8 vCPUs (AMD EPYC).", "single points in r²SCAN, HSE06, DD-PBE0, HISS, with the search for lower states, in our DFT code (168 atoms): 140 s on one H100.", "single points in HSE06, with the search for lower states, in our DFT code (168 atoms): 39 s on one H100."]}